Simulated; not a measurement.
{"formula": "C13H15ClN4O3", "space_group": "P1", "property": "Bader charges", "method": {"name": "r²SCAN+rVV10, with Bader's analysis of the density", "program": "our DFT code", "known_error": "In our tests on over 100 crystals, our DFT code's and VASP's mean charges of an element differed by 0.01 e in the median, and by about 0.3 e at most, in perchlorates, where our DFT code's match a calculation with all the electrons."}, "notes": ["Sites are numbered by element in the order of the structure's list, and are given only where an element's atoms differ by 0.05 e or more.", "A Bader charge is not an oxidation state: in a salt it's usually smaller, and in an alloy it also counts how the atoms share the space.", "Our own script averages the atoms' charges, and gives any maximum of the density on a bond between two like atoms of a non-metal or metalloid to those atoms.", "The remaining notes are on the crystal's structure and ground state.", "In a crystal of molecules, the gap in r²SCAN+rVV10 was typically 35 to 45% narrower than by G₀W₀ in our tests."], "structure": {"cell": {"a": 6.806, "b": 8.64, "c": 12.555, "alpha": 76.6, "beta": 79.82, "gamma": 75.87}, "sites": [["C", "1a", 0, 0, 0], ["C", "1a", 0.003, 0.0061, 0.7151], ["C", "1a", 0.0652, 0.6883, 0.2405], ["C", "1a", 0.1777, 0.7112, 0.0315], ["C", "1a", 0.2156, 0.9835, 0.0296], ["C", "1a", 0.2213, 0.4492, 0.3015], ["C", "1a", 0.2662, 0.4747, 0.1855], ["C", "1a", 0.3083, 0.2963, 0.3566], ["C", "1a", 0.3317, 0.8226, -0.0016], ["C", "1a", 0.4241, 0.7502, 0.5183], ["C", "1a", 0.4499, 0.2248, 0.1905], ["C", "1a", 0.5392, 0.5798, 0.5023], ["C", "1a", 0.552, 0.679, 0.2918], ["C", "1a", 0.5914, 0.8457, 0.5093], ["C", "1a", 0.6093, 0.5338, 0.8451], ["C", "1a", 0.6764, 0.048, 0.8451], ["C", "1a", 0.7111, 0.4295, 0.3514], ["C", "1a", 0.7348, 0.5505, 0.5575], ["C", "1a", 0.7379, 0.4721, 0.2351], ["C", "1a", 0.7517, 0.5516, 0.7388], ["C", "1a", 0.757, 0.72, 0.5684], ["C", "1a", 0.8624, 0.3523, 0.1828], ["C", "1a", 0.8977, 0.1814, 0.3513], ["C", "1a", 0.9068, 0.9911, 0.8337], ["C", "1a", 0.9771, 0.4947, 0.753], ["C", "1a", 0.9755, 0.8255, 0.0015], ["H", "1a", 0.0175, 0.5687, 0.802], ["H", "1a", 0.0707, 0.5078, 0.6724], ["H", "1a", 0.1211, 0.0613, 0.1705], ["H", "1a", 0.169, 0.9715, 0.7115], ["H", "1a", 0.2164, 0.6129, 0.9856], ["H", "1a", 0.2774, 0.088, 0.9812], ["H", "1a", 0.309, 0.8089, 0.4628], ["H", "1a", 0.3451, 0.7373, 0.6026], ["H", "1a", 0.3693, 0.8403, 0.9089], ["H", "1a", 0.4714, 0.7723, 0.0367], ["H", "1a", 0.4543, 0.4856, 0.543], ["H", "1a", 0.4522, 0.5778, 0.8265], ["H", "1a", 0.4568, 0.7981, 0.2938], ["H", "1a", 0.5407, 0.1288, 0.149], ["H", "1a", 0.5381, 0.9489, 0.5514], ["H", "1a", 0.5816, 0.9962, 0.3668], ["H", "1a", 0.6109, 0.9739, 0.8072], ["H", "1a", 0.6135, 0.0362, 0.9321], ["H", "1a", 0.63, 0.4067, 0.8871], ["H", "1a", 0.64, 0.6041, 0.8995], ["H", "1a", 0.6354, 0.1751, 0.804], ["H", "1a", 0.8686, 0.4854, 0.512], ["H", "1a", 0.8421, 0.7901, 0.0555], ["H", "1a", 0.9093, 0.7442, 0.5359], ["H", "1a", 0.8809, 0.0646, 0.0548], ["H", "1a", 0.9622, 0.0607, 0.3946], ["H", "1a", 0.9492, 0.9261, 0.6763], ["H", "1a", 0.9578, 0.1313, 0.671], ["H", "1a", 0.9691, 0.8084, 0.2354], ["H", "1a", 1.0094, 0.3667, 0.7936], ["O", "1a", 0.2188, 0.9693, 0.144], ["O", "1a", 0.6757, 0.897, 0.3987], ["O", "1a", 0.6984, 0.4652, 0.6676], ["O", "1a", 0.7094, 0.7179, 0.6835], ["O", "1a", 0.9643, 0.8257, 0.8894], ["O", "1a", 0.9948, 0.0808, 0.8881], ["N", "1a", 0.0956, 0.5847, 0.3339], ["N", "1a", 0.1649, 0.63, 0.148], ["N", "1a", 0.3791, 0.3668, 0.1273], ["N", "1a", 0.4212, 0.1848, 0.3015], ["N", "1a", 0.5928, 0.5657, 0.386], ["N", "1a", 0.6359, 0.6282, 0.1999], ["N", "1a", 0.7865, 0.2866, 0.4121], ["N", "1a", 0.9401, 0.2079, 0.2405], ["Cl", "1a", 0.2696, 0.2461, 0.4987], ["Cl", "1a", 0.9232, 0.3878, 0.0417]], "relaxed_in": "r²SCAN+rVV10", "starting_structure": "a measured one from the Crystallography Open Database"}, "values": {"mean_charges_e": {"C": 0.57, "H": 0.09, "O": -1.13, "N": -1.28, "Cl": -0.19}, "charges_of_unlike_sites_e": {"C1": 0.49, "C2": -0.02, "C3": 1.1, "C4": 0.35, "C5": 0.55, "C6": 0.53, "C7": 1.07, "C8": 0.71, "C9": -0.01, "C10": -0.01, "C11": 1.16, "C12": 0.35, "C13": 1.1, "C14": 0.55, "C15": 0.0, "C16": -0.03, "C17": 1.06, "C18": 0.51, "C19": 0.53, "C20": 0.98, "C21": 0.5, "C22": 0.71, "C23": 1.16, "C24": 0.98, "C25": -0.04, "C26": 0.49, "H1": 0.04, "H2": 0.0, "H3": 0.61, "H4": 0.02, "H5": 0.08, "H6": 0.03, "H7": 0.02, "H8": 0.04, "H9": 0.04, "H10": 0.08, "H11": 0.08, "H12": 0.02, "H13": 0.15, "H14": 0.09, "H15": 0.04, "H16": 0.61, "H17": 0.04, "H18": 0.0, "H19": 0.04, "H20": 0.04, "H21": 0.04, "H22": 0.07, "H23": 0.07, "H24": 0.04, "H25": 0.01, "H26": 0.1, "H27": 0.04, "H28": 0.05, "H29": 0.15, "H30": 0.05, "O1": -1.19, "O2": -1.19, "O3": -1.11, "O4": -1.11, "O5": -1.1, "O6": -1.11, "N1": -1.22, "N2": -1.32, "N3": -1.28, "N4": -1.31, "N5": -1.32, "N6": -1.23, "N7": -1.28, "N8": -1.31}, "mean_basin_volumes_Å3": {"C": 7.2, "H": 6.6, "O": 15.0, "N": 14.5, "Cl": 28.9}}, "ground_state": {"method": "r²SCAN+rVV10", "program": "our DFT code", "energy_above_hull_meV_per_atom": 264, "magnetic_order": "none"}, "notes_on_the_results": {"notes": ["The basins leave out 6% of the cell, where the density is under 0.001 electrons per bohr³."]}, "run_times": {"this_property": ["Our DFT code, r²SCAN+rVV10 single point with Bader charges (72 atoms, 72 k-points): 42 s on 16 vCPUs (AMD EPYC)."]}}